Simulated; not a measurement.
{"formula": "Fe3Co", "space_group": "Imma", "property": "electric field gradients and quadrupole couplings", "method": {"name": "r²SCAN", "program": "dft", "known_error": "In our tests on 74 crystals, none a known magnet or with a U, 83 quadrupole couplings lay typically 10% from the measured ones, but small ones can be far off, and in four salts with nearly degenerate d orbitals Fe's Mössbauer splittings were mostly 1.6 to 3 times too large."}, "notes": ["The gradients are for atoms at rest. Vzz is the tensor's principal value of largest size. A coupling is the size of eQVzz/h, for the isotope's tabulated quadrupole moment Q (Stone, IAEA, INDC(NDS)-0833, 2021). A site's number counts its element's sites in the structure's order.", "The gradients are those of the magnetic state, whose order, uneven filling of the orbitals or slight distortion can give a site a gradient or an asymmetry that the structure's symmetry forbids. Where it makes a site's atoms differ, the largest is given. An NQR line leaves out the hyperfine field of that order, which would split it.", "The remaining notes are on the crystal's structure and ground state.", "r²SCAN puts the magnetic metals Cr, Fe and Co too low in energy beside many of their compounds, so one that has been made can seem unstable, most of all where that element is among its competing phases.", "r²SCAN can give a metal moments that are too large, or that the real one lacks, and can choose the wrong order."], "caution": "Some of these results are doubtful; see the notes after them.", "values": {"sites": {"Fe1": {"Vzz_1e21_V_per_m2": 0.63, "asymmetry": 0.61}, "Fe2": {"Vzz_1e21_V_per_m2": 2.28, "asymmetry": 0.54}, "Fe3": {"Vzz_1e21_V_per_m2": 1.02, "asymmetry": 0.9}, "Co": {"Vzz_1e21_V_per_m2": -1.53, "asymmetry": 0.19, "Vzz_axis": "along b", "isotope": "59Co", "quadrupole_coupling_size_MHz": 15.5, "highest_NQR_line_MHz": 3.31}}}, "structure": {"cell": {"a": 2.831, "b": 4.024, "c": 16.12}, "sites": [["Fe", "4e", 0, 0.25, 0.0622], ["Fe", "4e", 0, 0.25, 0.3128], ["Fe", "4e", 0, 0.25, 0.5647], ["Co", "4e", 0, 0.25, 0.8114]], "relaxed_in": "r²SCAN", "starting_structure": "a calculated one from the Alexandria database"}, "ground_state": {"method": "r²SCAN", "program": "dft", "energy_above_hull_meV_per_atom": 27, "magnetic_order": "ferromagnetic"}, "notes_on_the_results": {"notes": ["By Löwdin's projections, Co's d orbitals hold 7.75 electrons, and dxy + dx²−y² − (dxz + dyz)/2 − dz² is −0.04, with z along the axis of Vzz. These counts move charge from anions to cations, so they compare only between sites with like neighbours, and to about 0.03 electron. A positive imbalance makes Vzz more positive, but uneven p orbitals, which aren't counted, often outweigh it.", "At Fe1, Fe2 and Fe3, a coarser mesh of k-points may change the gradient by up to a quarter, or by 0.04 × 10²¹ V/m² where it is small.", "Where the asymmetry is near 1, Vzz's sign and axis say little.", "The remaining notes are on the crystal's structure and ground state.", "Another structure of this formula, one from the Materials Project in space group P4/mmm, lies 22 meV per atom below the crystal."]}, "run_times": {"this_property": ["r²SCAN single point with electric field gradients, 2 runs (8 atoms, spin-polarised): 84 s (2,160 k-points) and 3.0 min (4,320 k-points) on 16 vCPUs (AMD EPYC).", "r²SCAN single point (8 atoms, 960 k-points, spin-polarised): 39 s on 16 vCPUs (AMD EPYC).", "Together these used 80 vCPU-minutes."]}}